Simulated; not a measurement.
{"formula": "CuAuGa2", "space_group": "Imm2", "property": "Bader charges", "method": {"name": "r²SCAN, with Bader's analysis of the density", "program": "our DFT code", "known_error": "In our tests on over 100 crystals, our DFT code's and VASP's mean charges of an element differed by 0.01 e in the median, and by about 0.3 e at most, in perchlorates, where our DFT code's match a calculation with all the electrons."}, "notes": ["A Bader charge is not an oxidation state: in a salt it's usually smaller, and in an alloy it also counts how the atoms share the space.", "Our own script averages the atoms' charges, and gives any maximum of the density on a bond between two like atoms of a non-metal or metalloid to those atoms.", "Electrons between the atoms, as in an electride, count as an atom's unless the density has a maximum there.", "The values leave out spin–orbit coupling."], "values": {"mean_charges_e": {"Cu": -0.07, "Au": -0.71, "Ga": 0.39}, "mean_basin_volumes_Å3": {"Cu": 13.6, "Au": 21.5, "Ga": 14.5}}, "structure": {"cell": {"a": 3.121, "b": 6.505, "c": 6.32}, "sites": [["Cu", "2a", 0, 0, 0], ["Au", "2b", 0, 0.5, 0.1358], ["Ga", "4d", 0, 0.3064, 0.756]], "relaxed_in": "r²SCAN", "starting_structure": "a calculated one from the Alexandria database"}, "ground_state": {"method": "r²SCAN", "program": "our DFT code", "energy_above_hull_meV_per_atom": 111, "magnetic_order": "none"}, "run_times": {"this_property": ["Our DFT code, r²SCAN single point with Bader charges (4 atoms, 3,888 k-points): 47 s on 4 vCPUs (AMD EPYC)."]}}